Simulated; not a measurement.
{"formula": "Rb2TlBr5", "space_group": "I4mm", "property": "spin–orbit splittings at the band edges", "method": {"name": "r²SCAN with spin–orbit coupling", "program": "dft", "known_error": "In our tests on 11 semiconductors with no atom heavier than tellurium, r²SCAN's split-off energies were typically 5% under the measured ones (in Carrier and Wei, arXiv:cond-mat/0403409), while its gaps are usually too narrow, and its spin splittings have had only one test against measurement (Sakano et al., arXiv:1205.3005)."}, "notes": ["The bands, and so the gap, were made self-consistent with spin–orbit coupling, with no atom moved.", "Coordinates of k are in the reciprocal axes of the conventional cell.", "The remaining notes are on the crystal's structure and ground state.", "The gap of a halide in r²SCAN+rVV10 is typically 25 to 35% too narrow, by our tests."], "caution": "The crystal's structure or ground state is in some doubt; see the notes after the results.", "structure": {"cell": {"a": 8.034, "c": 9.5}, "sites": [["Rb", "4b", 0, 0.5, 0], ["Tl", "2a", 0, 0, 0.2061], ["Br", "2a", 0, 0, 0.933], ["Br", "8c", 0.234, 0.234, 0.2582]], "relaxed_in": "r²SCAN+rVV10", "starting_structure": "a calculated one from the Alexandria database"}, "values": {"r²SCAN_gap_without_the_coupling_eV": 1.53, "r²SCAN_gap_with_the_coupling_eV": 1.5, "valence_top_at": "near k = (0.33, 0, 0)", "conduction_bottom_at": "Γ", "valence_spin_splitting_meV": 51, "conduction_spin_splitting_meV": 0, "conduction_spin_splitting_coefficient_α_eV_Å": 0.12}, "ground_state": {"method": "r²SCAN+rVV10", "program": "dft", "energy_above_hull_meV_per_atom": 46, "magnetic_order": "none"}, "notes_on_the_results": {"notes": ["Without the coupling, neither edge is a threefold level that lies clear of the other bands, so no split-off energy is given.", "Spins at the valence edge: the band's two branches lie 51 meV apart. The edge is a valley away from the k-points at which time reversal makes them meet, so it has no linear coefficient. Of such points the band comes nearest to the edge at the zone-boundary point k = (0.5, 0, 0.5), 37 meV lower, near which its branches part by 2αk, with α of 0.28 eV Å along [0 1 0], 0.14 roughly along [3 0 1], and next to nothing at right angles to both.", "Spins at the conduction edge: the band's two branches lie within 1 meV of each other. Near Γ they part by 2αk, with a linear coefficient α of 0.12 eV Å across [0 0 1] and next to nothing along it. The spins circle round the point at right angles to k, in Rashba's pattern. Their component along any one axis makes up at most 50% of their squared length, with each direction of k weighted by its splitting squared. Rashba's pattern makes up 100% of the spins' squared length, with the same weights.", "The remaining notes are on the crystal's structure and ground state.", "Another structure of this formula, one built by analogy with a form of Cs₂TlBr₅, in space group Pnma, lies 40 meV per atom below the crystal."]}, "run_times": {"this_property": ["r²SCAN single point, 2 runs (8 atoms): 10 s (3×3×3 k-mesh) and 13 s (5×5×5 k-mesh) on 4 vCPUs (Intel Xeon).", "r²SCAN single point with band energies, 3 runs (8 atoms, 3×3×3 k-mesh): from 21 s (bands at 38 k-points) to 22 s (bands at 36 k-points) on 4 vCPUs (Intel Xeon), summing to 65 s.", "r²SCAN+SOC single point with band energies (8 atoms, 3×3×3 k-mesh, with a search for the band edges over many further k-points): 36 s on 16 vCPUs (Intel Xeon).", "Together these used 15 vCPU-minutes."]}}